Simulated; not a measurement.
{"formula": "C2H2BrN3Zn", "space_group": "P2_1/c", "property": "relaxed structure and formation energy", "method": {"name": "r²SCAN+rVV10", "program": "dft", "known_error": "On molecular and organic crystals with hydrogen in our tests, none with a Hubbard U, it put 14 formation energies 0.1 eV per atom below their measured enthalpies, and made volumes 5% too small, on average. Its competing phases and elements may have used one too. Put on one zero, their energies agreed within 0.13 meV per atom in nine of ten, but about one magnetic run in fifty ended in another state."}, "notes": ["The hull is built from a list of measured and predicted phases of these elements, in the same method. Most of those were relaxed by a learned potential and then loosely by DFT, which in a few left the potential's cell as it was.", "The formation energy leaves out zero-point energy, which matters with so much hydrogen.", "An organic compound can lie far above the hull and still keep, since its bonds change only over high barriers.", "The groups are judged by their atoms' distances, and leave out bonds to metals.", "A label such as C1 counts that element's sites, in the structure's order.", "The formation energy is relative to hcp Zn, graphite, N₂ molecules, H₂ molecules and solid Br₂.", "Our list of phases has no other structure of this formula, so none was compared.", "The gap in r²SCAN+rVV10 is typically 20 to 30% too narrow, by our tests."], "structure": {"cell": {"a": 6.256, "b": 9.613, "c": 9.727, "beta": 115.69}, "sites": [["Zn", "4e", 0.2287, 0.0739, 0.1806], ["C", "4e", 0.0402, 0.6793, 0.7732], ["C", "4e", 0.2364, 0.2506, 0.4336], ["N", "4e", 0.0419, 0.5974, 0.6647], ["N", "4e", 0.1309, 0.2239, 0.2834], ["N", "4e", 0.137, 0.1428, 0.9691], ["H", "4e", 0.1589, 0.6667, 0.8928], ["H", "4e", 0.3814, 0.1912, 0.5164], ["Br", "4e", 0.3588, 0.5495, 0.181]], "relaxed_in": "r²SCAN+rVV10", "before_relaxation": {"source": "a measured one from the Crystallography Open Database", "space_group": "P2_1/c", "cell": {"a": 6.334, "b": 9.669, "c": 9.845, "beta": 115.96}, "sites": [["Zn", "4e", 0.2259, 0.0769, 0.18], ["C", "4e", 0.038, 0.6754, 0.7722], ["C", "4e", 0.2279, 0.2493, 0.432], ["N", "4e", 0.0411, 0.5952, 0.6644], ["N", "4e", 0.1269, 0.2252, 0.2827], ["N", "4e", 0.1331, 0.1444, 0.9691], ["H", "4e", 0.1404, 0.6642, 0.8764], ["H", "4e", 0.3536, 0.1959, 0.5031], ["Br", "4e", 0.366, 0.552, 0.1815]]}}, "values": {"formation_energy_eV_per_atom": -0.253, "energy_above_hull_meV_per_atom": 115, "cohesive_energy_eV_per_atom": 4.44, "band_gap_eV": 4.83, "gap_is_direct": false, "least_direct_gap_eV": 4.87, "density_g_per_cm3": 2.69, "volume_Å3_per_atom": 14.64, "magnetic_order": "none", "covalent_groups_of_non_metals_per_formula_unit": {"C2H2N3": 1}, "dimensions_of_bonding": 2, "is_polar": false, "nearest_neighbours_Å": {"C–H": 1.08, "C–N": 1.32, "Zn–N": 1.99, "Zn–Br": 2.35}, "neighbours": {"Zn": "3 N (2 at 1.99 and 1 at 2.00 Å) and 1 Br at 2.35 Å [ZnN₃Br tetrahedron, angles 105 to 115°]", "C1 and C2": "1 H at 1.08 Å and 2 N at 1.32 to 1.34 Å (N–C–N 111 to 112°)", "N1 and N3": "1 C at 1.32 Å, 1 N at 1.37 Å (C–N–N 106°) and 1 Zn at 1.99 Å", "N2": "2 C at 1.34 Å (104° apart) and 1 Zn at 2.00 Å", "H1 and H2": "1 C at 1.08 Å", "Br": "1 Zn at 2.35 Å"}, "shortest_distances_of_other_pairs_Å": {"Zn–Zn": 3.72}, "lowest_mixture_of_other_formulas": [{"formula": "Zn(NH3)2Br2", "space_group": "Pnma", "share_of_atoms": 0.349, "formation_energy_eV_per_atom": -0.655, "structure_is_by_analogy": true}, {"formula": "ZnCN2", "space_group": "I-42d", "share_of_atoms": 0.191, "formation_energy_eV_per_atom": -0.166, "structure_is_from": "the Materials Project"}, {"formula": "C", "share_of_atoms": 0.175}, {"formula": "N2", "space_group": "P4_2/mnm", "share_of_atoms": 0.159, "formation_energy_eV_per_atom": -0.047, "structure_is_from": "the Materials Project"}, {"formula": "Zn2(NH2)Br3", "space_group": "Pc", "share_of_atoms": 0.127, "formation_energy_eV_per_atom": -0.791, "structure_is_from": "our own calculations"}], "energy_above_that_mixture_meV_per_atom": 115}, "measured": ["Measured at 90 K: a = 6.334 Å, b = 9.669 Å, c = 9.845 Å and β = 115.96° (Ouellette et al., Inorganic Chemistry, 2007; COD 4307771). The relaxed volume is 2.8% smaller. In the measured cell, the relaxed fractional coordinates put every atom but H within 0.06 Å of its measured place, and every H within 0.18 Å. A measured place of H is often rough, above all where it was found with X-rays, which hardly see H and put it too near the atom that it is bonded to.", "Measured: volume 15.06 Å³/atom (90 K, diffraction)."], "notes_on_the_results": {"notes": ["DFT reaches this structure both by itself and after a learned potential has taken the relaxation's first steps. No distortion of lower symmetry was looked for, except any that an order of spins or orbitals brings, so the crystal may be unstable against one.", "The strongest bonds, judged by their lengths, form layers, and the shortest contact between those is H–H at 2.63 Å. Between atoms other than H it is C–Br at 3.50 Å.", "The relaxed crystal is itself among the listed phases, and the Materials Project or the COD lists a sample in its space group.", "No moments survive from a start with parallel spins.", "The band gap is indirect, from Γ to a point near k = (0, 0.42, 0). At their nearest, the two edges' k-points lie 0.27 Å⁻¹ apart. The least direct gap lies at a point near k = (0, 0.29, 0). Here k is in the reciprocal axes of the conventional cell."]}, "run_times": {"relaxation_and_ground_state": ["The learned potential PET-MAD, first guess at the structure, which DFT may not use (36 atoms): 15 s on 4 vCPUs (AMD EPYC).", "r²SCAN+rVV10 single point, 2 runs (36 atoms, 20 k-points, spin-polarised): 12 to 14 s each on 16 vCPUs (AMD EPYC).", "r²SCAN+rVV10 relaxation, 4 runs (36 atoms): from 12 s (12 k-points, 7 steps) to 27 s (20 k-points, 10 steps) on 16 vCPUs (AMD EPYC), summing to 68 s.", "r²SCAN+rVV10 single point with band energies, 3 runs (36 atoms, 20 k-points): from 10 s (bands at 10 k-points) to 21 s (bands at 72 k-points) on 16 vCPUs (AMD EPYC), summing to 44 s.", "Together these used 38 vCPU-minutes."]}}